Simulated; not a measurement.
{"formula": "Sr2Au15In2", "space_group": "R-3m", "property": "electric field gradients and quadrupole couplings", "method": {"name": "r²SCAN", "program": "dft", "known_error": "These runs use's own PAW data, which differ from the ground state's."}, "notes": ["The gradients are for atoms at rest. Vzz is the tensor's principal value of largest size. A coupling is the size of eQVzz/h, for the isotope's tabulated quadrupole moment Q (Stone, IAEA, INDC(NDS)-0833, 2021). A site's number counts its element's sites in the structure's order.", "Spin–orbit coupling is left out, which can move the gradients at and beside Au and In. In our tests it moved some heavy elements' by next to nothing, and Bi's in Bi₂Se₃ by over half."], "caution": "Some of these results are doubtful; see the notes after them.", "values": {"sites": {"Sr": {"Vzz_1e21_V_per_m2": 2.99, "asymmetry": 0.0, "isotope": "87Sr", "quadrupole_coupling_size_MHz": 22.0, "highest_NQR_line_MHz": 3.67}, "Au1": {"Vzz_1e21_V_per_m2": 16.4, "asymmetry": 0.89, "Vzz_axis": "at right angles to c", "isotope": "197Au", "quadrupole_coupling_size_MHz": 217, "highest_NQR_line_MHz": 122}, "Au2": {"Vzz_1e21_V_per_m2": -21.2, "asymmetry": 0.08, "Vzz_axis": "at 26° to its shortest bond (to Au)", "isotope": "197Au", "quadrupole_coupling_size_MHz": 280, "highest_NQR_line_MHz": 140}, "Au3": {"Vzz_1e21_V_per_m2": -20.7, "asymmetry": 0.59, "Vzz_axis": "at right angles to c", "isotope": "197Au", "quadrupole_coupling_size_MHz": 274, "highest_NQR_line_MHz": 145}, "In": {"Vzz_1e21_V_per_m2": -9.68, "asymmetry": 0.0, "isotope": "115In", "quadrupole_coupling_size_MHz": 181, "highest_NQR_line_MHz": 30.1}}}, "structure": {"cell": {"a": 9.706, "c": 14.268}, "sites": [["Sr", "6c", 0, 0, 0.3487], ["Au", "9d", 0.5, 0, 0.5], ["Au", "18f", 0.3145, 0, 0], ["Au", "18h", 0.1637, 0.8363, 0.4881], ["In", "6c", 0, 0, 0.1006]], "relaxed_in": "r²SCAN", "starting_structure": "a calculated one from the Alexandria database"}, "ground_state": {"method": "r²SCAN", "program": "dft", "energy_above_hull_meV_per_atom": 31, "magnetic_order": "none"}, "notes_on_the_results": {"notes": ["By Löwdin's projections in the DFT code, Au1's d orbitals hold 9.71 electrons, and dxy + dx²−y² − (dxz + dyz)/2 − dz² is +0.01, with z along the axis of Vzz; Au2's d orbitals hold 9.76 electrons, and dxy + dx²−y² − (dxz + dyz)/2 − dz² is +0.02, with z along the axis of Vzz; Au3's d orbitals hold 9.72 electrons, and dxy + dx²−y² − (dxz + dyz)/2 − dz² is +0.03, with z along the axis of Vzz. These counts move charge from anions to cations, so they compare only between sites with like neighbours, and to about 0.03 electron. A positive imbalance makes Vzz more positive, but uneven p orbitals, which aren't counted, often outweigh it.", "The gradient at Au1, Au2 and Au3 is less sure than the known error says. Those of linear gold(I) were 11 to 38% too small, and those of square-planar gold(III) up to 1.9 mm/s off, most of all where the measured one is near zero.", "At Sr and In, a coarser mesh of k-points may change the gradient by up to a quarter, or by 0.04 × 10²¹ V/m² where it is small.", "Where the asymmetry is near 1, Vzz's sign and axis say little."]}, "run_times": {"this_property": ["r²SCAN single point with electric field gradients (19 atoms, 9×9×9 k-mesh): 70 s on 16 vCPUs (Intel Xeon).", "r²SCAN single point with electric field gradients on a coarser k-mesh as a check (19 atoms, 256 k-points): 91 s on 4 vCPUs (Intel Xeon).", "r²SCAN single point (19 atoms, 256 k-points): 36 s on 16 vCPUs (Intel Xeon).", "Together these used 34 vCPU-minutes."]}}